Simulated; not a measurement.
{"formula": "ErScO2Te", "space_group": "P2_1/m", "property": "band gap", "method": {"name": "HSE06, without phonons or spin–orbit coupling, but for the values that name the coupling", "program": "our DFT code", "known_error": "In our tests on six semiconductors with 4f electrons in the core, HSE06's gap was narrower than the measured one, mostly an edge of absorption, by 0.35 eV on average and by up to 0.6."}, "notes": ["HSE06's band edges were sought on its k-mesh, at points where the ground state's bands lie at or near their edges, and where its own levels pointed to a narrower gap. So a place that symmetry doesn't fix is usually taken from those bands, and is only rough.", "Real 4f levels can lie within the gap, and absorb light below it.", "Coordinates of k are in the reciprocal axes of the conventional cell.", "The remaining notes are on the crystal's structure and ground state.", "Er is calculated as trivalent, with its 4f electrons held in the core, so their moment and levels are left out. Its PAW file is pslibrary's, regenerated with an added f projector that was set by agreement with VASP.", "The ground state's values with spin–orbit coupling are our DFT code's without it, plus the changes that VASP finds in r²SCAN, since our DFT code can't add it with our PAW files that hold 4f electrons in the core."], "values": {"band_gap_eV": 2.09, "gap_type": "indirect", "valence_top_at": "Γ", "conduction_bottom_at": "near k = (0.5, 0.45, −0.5)", "least_direct_gap_eV": 2.97, "least_direct_gap_at": "Γ", "band_gap_with_spin_orbit_eV": 1.99, "least_direct_gap_with_spin_orbit_eV": 2.88}, "structure": {"cell": {"a": 6.579, "b": 3.959, "c": 7.397, "beta": 107.83}, "sites": [["Er", "2e", 0.1739, 0.25, 0.4258], ["Sc", "2e", 0.1451, 0.25, 0.9134], ["O", "2e", 0.9812, 0.25, 0.6286], ["O", "2e", 0.9838, 0.25, 0.1122], ["Te", "2e", 0.542, 0.25, 0.2479]], "relaxed_in": "r²SCAN", "starting_structure": "a calculated one from the Alexandria database"}, "ground_state": {"method": "r²SCAN", "program": "our DFT code", "energy_above_hull_meV_per_atom": 0, "band_gap_eV": 1.68, "band_gap_with_spin_orbit_eV": 1.58, "magnetic_order_without_4f_moments": "none"}, "notes_on_the_results": {"notes": ["The gap with spin–orbit coupling is HSE06's, less the 0.10 eV that the coupling takes from the gap in VASP's r²SCAN on this structure. That is only an estimate. The least direct gap with it is estimated in the same way. The coupling can't be added in our DFT code, since our PAW files with 4f electrons in the core are only scalar-relativistic."]}, "run_times": {"this_property": ["Our DFT code, HSE06 single point with band energies (10 atoms, 50 k-points, bands at 6 k-points): 89 s on 16 vCPUs (Intel Xeon)."]}}